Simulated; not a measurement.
{"formula": "BaSrAgGe3", "space_group": "Fmmm", "property": "relaxed structure and formation energy", "method": {"name": "r²SCAN", "program": "dft", "known_error": "On alloys and other crystals with few anions or none in our tests, it missed measured formation enthalpies by 0.05 eV per atom and volumes by 1.5% on average. Its competing phases and elements may have used any of our builds. Put on one zero, their energies agreed within 0.13 meV per atom in nine of ten, but about one magnetic run in fifty ended in another state."}, "notes": ["A learned potential took the relaxation's first steps, and DFT finished it. No distortion of lower symmetry was looked for, except any that an order of spins or orbitals brings, so the crystal may be unstable against one.", "The hull is built from a list of measured and predicted phases of these elements, in the same method. Most of those were relaxed by a learned potential and then loosely by DFT, which in a few left the potential's cell as it was.", "In our tests the cohesive energies of 22 transition metals missed by 0.4 eV per atom on average, and a compound carries its elements' errors in proportion.", "The states at the Fermi level are averaged over about 0.1 eV.", "A label such as Ge1 counts that element's sites, in the structure's order.", "The formation energy is relative to bcc Ba, fcc Sr (ferromagnetic in r²SCAN, unlike the real metal; the moments lower that metal by about 8 meV per Sr atom), fcc Ag and diamond Ge.", "Our list of phases has no other structure of this formula, so none was compared."], "structure": {"cell": {"a": 8.822, "b": 9.641, "c": 15.12}, "sites": [["Ba", "8h", 0, 0.2472, 0], ["Sr", "8f", 0.25, 0.25, 0.25], ["Ag", "8i", 0, 0, 0.332], ["Ge", "8i", 0, 0, 0.1644], ["Ge", "16n", 0.2462, 0, 0.0831]], "relaxed_in": "r²SCAN", "before_relaxation": {"source": "a calculated one from the Open Quantum Materials Database", "space_group": "Fmmm", "cell": {"a": 8.927, "b": 9.654, "c": 15.32}, "sites": [["Ba", "8h", 0, 0.2466, 0], ["Sr", "8f", 0.25, 0.25, 0.25], ["Ag", "8i", 0, 0, 0.332], ["Ge", "8i", 0, 0, 0.1646], ["Ge", "16n", 0.2468, 0, 0.0831]]}}, "values": {"formation_energy_eV_per_atom": -0.606, "energy_above_hull_meV_per_atom": 5, "cohesive_energy_eV_per_atom": 3.66, "band_gap_eV": 0.0, "states_at_fermi_level_per_eV_per_atom": 0.14, "unenhanced_sommerfeld_coefficient_mJ_per_K2_per_mol_of_atoms": 0.33, "density_g_per_cm3": 5.69, "volume_Å3_per_atom": 26.79, "magnetic_order": "none", "dimensions_of_bonding": 3, "is_polar": false, "nearest_neighbours_Å": {"Ge–Ge": 2.5, "Ag–Ge": 2.53, "Ba–Ge": 3.44, "Sr–Ge": 3.49}, "neighbours": {"Ba": "10 Ge (2 at 3.44, 4 at 3.46 and 4 at 3.54 Å) and 2 Ag at 3.52 Å", "Sr": "8 Ge (4 at 3.49 and 4 at 3.51 Å) and 4 Ag at 3.49 Å", "Ag": "3 Ge (1 at 2.53 and 2 at 2.58 Å), 4 Sr at 3.49 Å and 2 Ba at 3.52 Å", "Ge1": "2 Ge at 2.50 Å, 1 Ag at 2.53 Å, 2 Ba at 3.44 Å and 4 Sr at 3.51 Å", "Ge2": "2 Ge at 2.50 and 2.51 Å, 1 Ag at 2.58 Å, 4 Ba (2 at 3.46 and 2 at 3.54 Å) and 2 Sr at 3.49 Å"}, "lowest_mixture_of_other_formulas": [{"formula": "Ba2AgGe3", "space_group": "Fddd", "share_of_atoms": 0.5, "formation_energy_eV_per_atom": -0.621, "structure_is_by_analogy": true}, {"formula": "Sr2AgGe3", "space_group": "Fmmm", "share_of_atoms": 0.5, "formation_energy_eV_per_atom": -0.6, "structure_is_from": "OQMD"}], "energy_above_that_mixture_meV_per_atom": 5}, "notes_on_the_results": {"notes": ["No moments survive from a start with parallel spins.", "Its electrons could fill whole bands, but these overlap the next by at least 0.73 eV."]}, "run_times": {"relaxation_and_ground_state": ["The learned potential PET-MAD, first guess at the structure, which DFT may not use (12 atoms): 12 s on 4 vCPUs (AMD EPYC).", "r²SCAN single point, 2 runs (12 atoms): 16 s (128 k-points, light settings) and 17 s (32 k-points, spin-polarised) on 4 vCPUs (AMD EPYC).", "r²SCAN single point, 2 runs (12 atoms): 14 s (128 k-points, spin-polarised, light settings) and 15 s (288 k-points) on 16 vCPUs (AMD EPYC).", "r²SCAN relaxation (12 atoms, 147 k-points, 4 steps): 14 s on 16 vCPUs (AMD EPYC).", "r²SCAN single point with band energies, 2 runs (12 atoms, 147 k-points): 13 s (bands at 137 k-points) and 47 s (bands at 417 k-points) on 16 vCPUs (AMD EPYC).", "r²SCAN single point with band energies, 2 runs (12 atoms, 147 k-points): 23 s (bands at 13 k-points) and 29 s (bands at 19 k-points) on 4 vCPUs (AMD EPYC).", "Together these used 34 vCPU-minutes."]}}